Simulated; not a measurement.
{"film": "amorphous In–Al–Zn oxide (In:Al:Zn = 3:1:2)", "defect": "one added H", "series": "Added H atoms in amorphous In–Al–Zn oxide (In:Al:Zn = 3:1:2), from site to site", "method": "Plane-wave PAW DFT in our DFT code, at the one k-point (¼, ¼, ¼) and at the film's own fixed lattice. r²SCAN found the structures, with the middle of a smooth cutoff at 330 eV in the searches and then at 540 eV. HSE06, DD-PBE0 and HISS are single points at those structures, at 510 eV. DD-PBE0 has 1/ε∞ = 0.274 of exact exchange, by the film's calculated ε∞, and HISS is a double range-separated hybrid. An even number of electrons was relaxed without spin, and then tested for a lower magnetic state in r²SCAN, but in the hybrids only at saddles with a narrow gap. \"HSE06, relaxed\" is no single point, but has each structure converged again in HSE06. At each charge DFT relaxed starting structures about the site, and for a full shell that stayed there a learned potential proposed more. The lowest form at the site was taken, which needn't be the lowest in the cell. Where hops were searched, it then settled, step by step, into any lower minimum that it reaches with its electrons kept, either over less than 0.2 eV or, if that minimum is no hop away, by a way no higher than its lowest hop. Values are for the settled form unless they say otherwise. H was searched throughout one sphere, of radius 3.5 Å about an O, so its forms lie at different places. At +1 it's a hydroxyl. At −1 it was searched as H⁻ on metal, and separately as a hydroxyl beside two electrons that metals trap within 4.2 Å of the H, and a level takes the lower of those in each method unless it says otherwise. That second search mostly began by drawing two metals together as the O between them made way, or by making room for a lone pair on any Sn, Sb or Ge. It had no learned potential, hops or settling, so how fast its form arises is unknown, and charge 0 wasn't started from it. A hop moves an O or H by over 1.5 Å to another site, or changes what an H is bonded to. It keeps any trapped electrons at every minimum and saddle on its way, and in r²SCAN has a barrier back of at least 0.15 eV. Its barrier is r²SCAN's highest saddle over the start, with no zero-point energy or correction for images. Where it has several, those within 0.1 eV of that one were tested too, and some lower ones, as where its prefactor is large. Its rate adds the waiting time over any of them that lengthens the wait by a quarter or more in some method. An untested one may still be the slowest. A rate is along that one way, and counts no time in any minimum but the start. A hop's end may fall further. A single hop may be undone, so these aren't the activation energies of diffusion. Climbing-image nudged elastic bands (NEBs) ran towards the likeliest neighbouring minima. A saddle was sought at each hump, and any that converged was relaxed down both sides, until saddles, or NEBs with no hump, joined the two ends, or a few rounds had run. The lowest hops found are given, with each sort of end in turn. Rates are from harmonic transition-state theory with quantum modes and no thermal expansion, times Skodje and Truhlar's tunnelling factor for a parabolic barrier. A prefactor is one saddle's rate divided by exp(−barrier/kT), so it includes the zero-point energy, which the barrier leaves out. Every method's rate has r²SCAN's prefactor, in which any other mode within 15 cm⁻¹ of zero counts as 15. The modes are the whole cell's, at the lower cutoff. Structures and charges are r²SCAN's. A metal counts as bonded to O and to H within 2.65 and 2.45 Å for In, 2.35 and 2.2 Å for Al and 2.5 and 2.25 Å for Zn. A bond to O is broken or made if it passes that by 0.15 Å on both sides. Coordinates are in Å from the O, the vacant site, the H or the middle of two H.", "film's_making": "The film is modelled by 6 cubic and periodic cells of 154 atoms, with no surface and no hydrogen of their own. They're fully oxidised (In at +3, Al at +3, Zn at +2), so no cation dopes them, and they have no carriers. A learned potential cooled each from a melt, at 30 K/ps from 1,900 to 700 K, at no pressure. Its cations began mixed at random, and cells so small can't show whether they would separate. r²SCAN relaxed the cells to zero pressure, though a cube keeps a shear stress, mostly of 1 to 2 GPa, and aged them: it put a vacancy (neutral, and +2) or a proton at each O, or a hydride beside each metal atom, relaxed, undid that and relaxed again, and kept forms that were over 0.04 eV lower with no O–O or metal–metal bond. A wider search can still find lower ones. A sputtered or ALD film isn't made so, and its structure may differ.", "known_errors": "A random sample of defects was repeated, across some tens of amorphous oxides of In or Sn with various other cations. At the same structures, 55 r²SCAN barriers differed in VASP by 0.04 eV (root mean square; 5% of their mean). Against the RPA at the same structures, 227 barriers differed by 14% of their mean in r²SCAN, 8% in HSE06, 7% in DD-PBE0 and 18% in HISS (root mean squares). On average r²SCAN's were 7% lower, and HISS's 7% higher. The following tests are of the same methods in amorphous In–Ga–Zn oxides, and not in this film. At 34 sites r²SCAN's search was repeated with twice the effort and another seed. Of their 50 lowest barriers, 37 stayed within 0.05 eV. The rest moved by a median of 24%, and three several-fold, mostly as the defect began in another form. At the full cutoff and with opposite finite differences, 12 hops' r²SCAN prefactors moved by 0.08 of a decade (root mean square; 20%), but the harmonic approximation itself wasn't tested. Converged again in cells eight times as large, in r²SCAN at the lower cutoff, 61 barriers moved by 0.10 eV (root mean square; 12% of their mean), and most where the defect rearranges the film widely. Nine more had saddles whose filled level lay over r²SCAN's conduction edge or within 0.3 eV of it, and at least four of those ionised. Even with their electrons kept at the defect, the nine fell by 25% on average (17% in HSE06 at those structures), and two by over 75%. ", "lab_check": "Nothing that this method gives for defects in this film has been checked against measurements. Against six measured amorphous oxides with Sn or Mg, HSE06's gaps were on average 31% too narrow, and HISS's and DD-PBE0's 12 and 15% off (root mean squares). What follows is of the same method in oxides of In, Ga and Zn alone. We found no measurement of single hops in a film, or of H⁻'s, so only H⁺'s long-range diffusion was tested. For H⁺ in crystalline In₂O₃, HSE06's diffusivity at 450 °C was 6 times the measured one, within our bar of 30 times, but its activation energy was 44% (0.21 eV) too high, which misses our bar of 25%. In amorphous InGaZnO₄, HSE06's diffusivity (a geometric mean of eight cells) was off from four measured ones by a factor of 12 (from the logarithms' root mean square), within the bar of 30, being about 12 times too low at 100 °C and 19 times too high at 400. Its activation energy was 54% (0.44 eV) over the slope through those four, which misses the bar of 25%, and the other methods' were 46 to 68% over. The search was widened after the first comparison, in which HSE06 had a factor of 14 and 61%. The four are from one study, by way of a later paper's figure, of films rich in H whose ratio we took to be 1:1:1, and don't lie on one line: deuterium's slope up to 200 °C is 0.89 eV, and H's from 300 °C is 1.29. In crystalline ZnO, where we set no bar as measured slopes disagree, HSE06's diffusivity at 300 °C was about 85 times two measured ones, which traps may lower. Models of films' anneals and transistors' drift that were built on like calculations have missed their tests against measurements.", "cell": {"atoms": "In33 Al11 Zn22 O88", "side_Å": 12.41, "film's_density_g/cm³": 5.88}, "site": "cell 6, site 78, an O that was chosen at random, apart from its cell's others", "charges": [{"charge": "+1", "start": {"hydrogen_is": "a hydroxyl", "hydrogen": [{"nearest_O_Å": 0.99, "next_O_Å": 1.73, "between_those_O_Å": 2.65, "nearest_O's_metals": "In at 2.19 Å (6 O), In at 2.20 Å (6 O)", "Bader_charge_e": 0.59}]}, "search": "18 relaxations at neighbouring places, 40 NEBs and 49 saddles", "hops": [{"hop": "the proton moves to another O", "saddles_on_the_way": 1, "H_moves_Å": [2.12], "film's_change": {"furthest_move": "In by 0.40 Å", "bonds_broken": "1 In–O"}, "saddle": {"its_unstable_mode_moves_most": "H", "hydrogen": [{"nearest_O_Å": 1.205, "next_O_Å": 1.27, "between_those_O_Å": 2.46, "nearest_O's_metals": "In at 2.16 Å (5 O), In at 2.31 Å (6 O), In at 2.48 Å (6 O)", "Bader_charge_e": 0.59}], "atoms_within_3.5_Å_of_the_moving_H_xyz": "H 0.00 0.00 0.00; O -0.70 -0.71 0.68; O 0.73 0.53 -0.89; In 0.36 -2.15 -0.52; Zn 1.73 1.68 0.33; In -2.16 1.29 0.86; O -0.81 2.72 0.02; In -0.77 2.09 -1.94; O -1.13 -2.10 -1.99; O -2.68 1.10 -1.29; O 2.59 -1.78 -0.55; O 1.67 -1.76 2.09; O -1.15 1.40 2.68; In -0.46 -2.10 2.51; Zn -2.48 -0.64 -2.09; O 2.08 1.15 2.42; In 1.48 -0.20 -3.14", "imaginary_wavenumber_cm⁻¹": 1071}, "end": {"hydrogen_is": "a hydroxyl", "hydrogen": [{"nearest_O_Å": 0.987, "next_O_Å": 1.84, "between_those_O_Å": 2.81, "nearest_O's_metals": "Zn at 1.96 Å (5 O), In at 2.50 Å (6 O), In at 2.58 Å (5 O)", "Bader_charge_e": 0.57}]}, "end_over_the_start_eV": {"r²SCAN": 0.24, "HSE06": 0.24, "DD-PBE0": 0.23, "HISS": 0.21, "HSE06, relaxed": 0.23}, "barrier_eV": {"r²SCAN": 0.55, "HSE06": 0.59, "DD-PBE0": 0.6, "HISS": 0.63, "HSE06, relaxed": 0.55}, "barrier's_range_across_methods": {"eV": 0.09, "percent_of_their_mean": 15}, "repeats": [{"method": "r²SCAN in VASP 6.6.1, with its usual PAW potentials (In_d, Al, Zn, O and H), at 600 eV and at the same k-point and structures. Where a filled level lies within 0.5 eV of the conduction edge, the lower of a singlet and a triplet is taken. A charged cell's PBEsol start warns of BRMIX, as it begins from neutral atoms.", "barrier_eV": 0.53}], "zero-point_change_eV": -0.12, "rates": {"100 °C": {"prefactor_THz": 190.0, "log10_of_the_rate_per_second": {"r²SCAN": 6.9, "HSE06": 6.3, "DD-PBE0": 6.2, "HISS": 5.7, "HSE06, relaxed": 6.9}, "range_in_decades": 1.2, "H's_rate_over_D's": 5.4}, "250 °C": {"prefactor_THz": 47.0, "log10_of_the_rate_per_second": {"r²SCAN": 8.4, "HSE06": 8.0, "DD-PBE0": 7.9, "HISS": 7.6, "HSE06, relaxed": 8.4}, "range_in_decades": 0.9, "H's_rate_over_D's": 3.2}, "400 °C": {"prefactor_THz": 24.0, "log10_of_the_rate_per_second": {"r²SCAN": 9.3, "HSE06": 9.0, "DD-PBE0": 8.9, "HISS": 8.6, "HSE06, relaxed": 9.3}, "range_in_decades": 0.7, "H's_rate_over_D's": 2.4}}}, {"hop": "the proton moves to another O", "saddles_on_the_way": 2, "H_moves_Å": [3.59], "film's_change": {"furthest_move": "Zn by 0.80 Å", "move_over_0.5_Å": "1 Zn and 1 O", "bonds_broken": "1 Zn–O", "bonds_made": "1 Zn–O"}, "saddle": {"its_unstable_mode_moves_most": "H", "hydrogen": [{"nearest_O_Å": 1.161, "next_O_Å": 1.28, "between_those_O_Å": 2.41, "nearest_O's_metals": "Zn at 1.95 Å (4 O), In at 2.28 Å (5 O), In at 2.29 Å (6 O)", "Bader_charge_e": 0.58}], "atoms_within_3.5_Å_of_the_moving_H_xyz": "H 0.00 0.00 0.00; O -1.07 0.36 0.29; O 1.28 -0.11 0.03; Zn -1.16 -1.53 0.75; In 0.40 2.09 0.00; O -0.68 1.76 -1.99; In 1.85 -1.50 1.67; Zn -0.09 0.14 -2.94; O 1.37 2.17 1.82; O -0.04 -2.29 2.15; In -2.69 1.45 -0.90; In 2.79 -0.94 -1.25; O -1.70 -1.22 -2.46; O -0.92 -3.16 -0.42; O 1.35 -1.27 -2.81; O 2.11 -2.79 0.04", "imaginary_wavenumber_cm⁻¹": 819}, "end": {"hydrogen_is": "a hydroxyl", "hydrogen": [{"nearest_O_Å": 0.983, "next_O_Å": 1.97, "between_those_O_Å": 2.8, "nearest_O's_metals": "Zn at 2.17 Å (5 O), In at 2.18 Å (4 O), In at 2.29 Å (6 O)", "Bader_charge_e": 0.6}]}, "end_over_the_start_eV": {"r²SCAN": 0.05, "HSE06": 0.12, "DD-PBE0": 0.12, "HISS": 0.12, "HSE06, relaxed": 0.13}, "barrier_eV": {"r²SCAN": 0.81, "HSE06": 0.88, "DD-PBE0": 0.89, "HISS": 0.9, "HSE06, relaxed": 0.88}, "barrier's_range_across_methods": {"eV": 0.08, "percent_of_their_mean": 10}, "zero-point_change_eV": -0.11, "rates": {"100 °C": {"prefactor_THz": 220.0, "log10_of_the_rate_per_second": {"r²SCAN": 3.4, "HSE06": 2.5, "DD-PBE0": 2.3, "HISS": 2.2, "HSE06, relaxed": 2.5}, "range_in_decades": 1.1, "H's_rate_over_D's": 4.3}, "250 °C": {"prefactor_THz": 72.0, "log10_of_the_rate_per_second": {"r²SCAN": 6.0, "HSE06": 5.4, "DD-PBE0": 5.3, "HISS": 5.2, "HSE06, relaxed": 5.4}, "range_in_decades": 0.8, "H's_rate_over_D's": 2.8}, "400 °C": {"prefactor_THz": 41.0, "log10_of_the_rate_per_second": {"r²SCAN": 7.5, "HSE06": 7.0, "DD-PBE0": 6.9, "HISS": 6.9, "HSE06, relaxed": 7.0}, "range_in_decades": 0.6, "H's_rate_over_D's": 2.2}}}, {"hop": "the proton moves to another O", "saddles_on_the_way": 2, "H_moves_Å": [3.7], "film's_change": {"furthest_move": "In by 0.53 Å", "move_over_0.5_Å": "1 In", "bonds_broken": "1 In–O"}, "saddle": {"its_unstable_mode_moves_most": "H", "hydrogen": [{"nearest_O_Å": 1.212, "next_O_Å": 1.23, "between_those_O_Å": 2.38, "nearest_O's_metals": "In at 2.12 Å (5 O), In at 2.18 Å (6 O), Zn at 2.27 Å (5 O)", "Bader_charge_e": 0.58}], "atoms_within_3.5_Å_of_the_moving_H_xyz": "H 0.00 0.00 0.00; O -0.21 1.19 0.01; O 0.47 -1.04 0.48; In 0.46 0.54 1.98; In 1.44 1.21 -1.32; Zn -0.97 -2.26 0.05; Zn -2.36 0.86 0.62; O -2.40 -1.01 -0.31; O -1.56 -0.05 2.25; O -0.11 0.81 -2.76; O 1.94 -1.11 -1.88; O 2.51 1.10 1.20; In 2.27 -2.05 0.01; In -1.78 -0.65 -2.41; O -0.83 -2.49 -2.07", "imaginary_wavenumber_cm⁻¹": 986}, "end": {"hydrogen_is": "a hydroxyl", "hydrogen": [{"nearest_O_Å": 0.975, "next_O_Å": 2.03, "between_those_O_Å": 2.66, "nearest_O's_metals": "Zn at 2.03 Å (4 O), In at 2.19 Å (6 O), In at 2.22 Å (6 O)", "Bader_charge_e": 0.57}]}, "end_over_the_start_eV": {"r²SCAN": 0.56, "HSE06": 0.57, "DD-PBE0": 0.58, "HISS": 0.59, "HSE06, relaxed": 0.57}, "barrier_eV": {"r²SCAN": 0.98, "HSE06": 0.99, "DD-PBE0": 1.0, "HISS": 1.07, "HSE06, relaxed": 0.99}, "barrier's_range_across_methods": {"eV": 0.09, "percent_of_their_mean": 9}, "zero-point_change_eV": -0.11, "rates": {"100 °C": {"prefactor_THz": 300.0, "log10_of_the_rate_per_second": {"r²SCAN": 1.2, "HSE06": 1.1, "DD-PBE0": 0.9, "HISS": 0.0, "HSE06, relaxed": 1.1}, "range_in_decades": 1.2, "H's_rate_over_D's": 4.4}, "250 °C": {"prefactor_THz": 95.0, "log10_of_the_rate_per_second": {"r²SCAN": 4.5, "HSE06": 4.5, "DD-PBE0": 4.3, "HISS": 3.7, "HSE06, relaxed": 4.5}, "range_in_decades": 0.8, "H's_rate_over_D's": 2.8}, "400 °C": {"prefactor_THz": 54.0, "log10_of_the_rate_per_second": {"r²SCAN": 6.4, "HSE06": 6.3, "DD-PBE0": 6.2, "HISS": 5.7, "HSE06, relaxed": 6.3}, "range_in_decades": 0.7, "H's_rate_over_D's": 2.2}}}]}, {"charge": "−1", "start": {"hydrogen_is": "H on metal", "hydrogen": [{"nearest_O_Å": 2.512, "its_metals": "Zn at 1.71 Å (3 O), In at 1.82 Å (4 O)", "Bader_charge_e": -0.42}]}, "search": "22 relaxations at neighbouring places, 16 NEBs and 25 saddles", "hops": [{"hop": "H moves among the metals", "saddles_on_the_way": 1, "H_moves_Å": [3.84], "film's_change": {"furthest_move": "O by 0.86 Å", "move_over_0.5_Å": "2 O and 1 In", "bonds_broken": "3 In–O", "bonds_made": "3 In–O and 3 Zn–O"}, "saddle": {"its_unstable_mode_moves_most": "H", "hydrogen": [{"nearest_O_Å": 2.328, "its_metals": "Zn at 1.70 Å (3 O), In at 2.02 Å (5 O)", "Bader_charge_e": -0.46}], "atoms_within_3.5_Å_of_the_moving_H_xyz": "H 0.00 0.00 0.00; Zn 1.50 0.32 -0.73; In -1.27 -0.53 -1.47; O -0.88 -2.15 -0.19; O 1.35 2.03 0.18; O 0.57 0.15 -2.51; O -2.57 0.02 0.56; In -1.61 1.54 1.65; O 0.06 0.85 2.65; In 1.15 -2.60 -0.14; Zn -1.94 -1.62 1.45; O 2.80 -1.18 -0.42; Zn 0.60 -1.02 2.92; O -2.41 0.97 -2.24", "imaginary_wavenumber_cm⁻¹": 62}, "end": {"hydrogen_is": "H on metal", "hydrogen": [{"nearest_O_Å": 2.487, "its_metals": "Zn at 1.74 Å (4 O), In at 1.92 Å (4 O)", "Bader_charge_e": -0.44}]}, "end_over_the_start_eV": {"r²SCAN": 0.02, "HSE06": 0.2, "DD-PBE0": 0.24, "HISS": 0.46, "HSE06, relaxed": 0.21}, "barrier_eV": {"r²SCAN": 0.69, "HSE06": 0.79, "DD-PBE0": 0.81, "HISS": 0.99, "HSE06, relaxed": 0.79}, "barrier's_range_across_methods": {"eV": 0.3, "percent_of_their_mean": 36}, "repeats": [{"method": "r²SCAN in VASP 6.6.1, with its usual PAW potentials (In_d, Al, Zn, O and H), at 600 eV and at the same k-point and structures. Where a filled level lies within 0.5 eV of the conduction edge, the lower of a singlet and a triplet is taken. A charged cell's PBEsol start warns of BRMIX, as it begins from neutral atoms.", "barrier_eV": 0.66}], "zero-point_change_eV": -0.07, "rates": {"100 °C": {"prefactor_THz": 43.0, "log10_of_the_rate_per_second": {"r²SCAN": 4.3, "HSE06": 3.0, "DD-PBE0": 2.6, "HISS": 0.3, "HSE06, relaxed": 3.0}, "range_in_decades": 4.0, "H's_rate_over_D's": 1.2}, "250 °C": {"prefactor_THz": 31.0, "log10_of_the_rate_per_second": {"r²SCAN": 6.8, "HSE06": 5.9, "DD-PBE0": 5.7, "HISS": 4.0, "HSE06, relaxed": 5.9}, "range_in_decades": 2.9, "H's_rate_over_D's": 1.2}, "400 °C": {"prefactor_THz": 27.0, "log10_of_the_rate_per_second": {"r²SCAN": 8.2, "HSE06": 7.5, "DD-PBE0": 7.3, "HISS": 6.0, "HSE06, relaxed": 7.5}, "range_in_decades": 2.2, "H's_rate_over_D's": 1.1}}}, {"hop": "from H on metal to a hydroxyl", "saddles_on_the_way": 1, "H_moves_Å": [1.63], "film's_change": {"furthest_move": "Zn by 0.34 Å", "bonds_broken": "1 Zn–O"}, "saddle": {"its_unstable_mode_moves_most": "H", "hydrogen": [{"nearest_O_Å": 1.465, "its_metals": "Zn at 2.05 Å (3 O), In at 2.10 Å (4 O)", "Bader_charge_e": -0.02}], "atoms_within_3.5_Å_of_the_moving_H_xyz": "H 0.00 0.00 0.00; O 0.72 0.60 1.12; Zn -0.09 0.94 -1.81; In -0.72 -1.60 -1.15; Zn -1.46 -0.37 1.84; In 2.50 0.12 0.02; O 1.72 0.03 -1.96; O -1.83 1.50 1.43; O -1.38 -2.22 0.95; O 1.73 -1.92 1.23; O -0.55 2.67 -0.99; In -0.15 2.78 1.18; In 1.45 -0.66 2.87; O -2.78 -1.12 -1.42; Zn 0.25 -3.24 1.09", "imaginary_wavenumber_cm⁻¹": 1272}, "end": {"hydrogen_is": "a hydroxyl", "hydrogen": [{"nearest_O_Å": 0.979, "next_O_Å": 2.37, "between_those_O_Å": 2.76, "nearest_O's_metals": "In at 2.19 Å (6 O), In at 2.30 Å (6 O), In at 2.40 Å (6 O)", "Bader_charge_e": 0.51}], "trapped_electrons": {"of_the_highest_filled_level": "In with 4 O has 20% (and gains 0.68 e), Zn with 3 O has 12% (and gains 0.28 e)", "closest_of_those_metals": "In–Zn at 2.64 Å, against 2.90 in the perfect film"}}, "end_over_the_start_eV": {"r²SCAN": -0.04, "HSE06": -0.12, "DD-PBE0": -0.08, "HISS": 0.05, "HSE06, relaxed": -0.17}, "barrier_eV": {"r²SCAN": 0.81, "HSE06": 0.84, "DD-PBE0": 0.87, "HISS": 1.03, "HSE06, relaxed": 0.83}, "barrier's_range_across_methods": {"eV": 0.23, "percent_of_their_mean": 26}, "zero-point_change_eV": -0.09, "rates": {"100 °C": {"prefactor_THz": 420.0, "log10_of_the_rate_per_second": {"r²SCAN": 3.7, "HSE06": 3.3, "DD-PBE0": 2.8, "HISS": 0.6, "HSE06, relaxed": 3.4}, "range_in_decades": 3.1, "H's_rate_over_D's": 4.6}, "250 °C": {"prefactor_THz": 120.0, "log10_of_the_rate_per_second": {"r²SCAN": 6.3, "HSE06": 6.0, "DD-PBE0": 5.7, "HISS": 4.1, "HSE06, relaxed": 6.1}, "range_in_decades": 2.2, "H's_rate_over_D's": 2.4}, "400 °C": {"prefactor_THz": 73.0, "log10_of_the_rate_per_second": {"r²SCAN": 7.8, "HSE06": 7.6, "DD-PBE0": 7.3, "HISS": 6.1, "HSE06, relaxed": 7.6}, "range_in_decades": 1.7, "H's_rate_over_D's": 1.9}}, "notes": ["At the end, in r²SCAN, the highest filled level lies over the conduction edge or within 0.3 eV of it, so in a larger cell the band may take its electrons."]}]}], "note_on_the_runs": "A run of rough relaxations has up to four, with the time of all and the steps of the longest.", "run_times": ["rough r²SCAN relaxations of a search, in our DFT code, 11 runs (155 atoms): 211 to 876 s each on 4 vCPUs (AMD EPYC, Intel Xeon).", "rough r²SCAN bands, with their saddles and descents, in our DFT code, 56 runs (155 atoms): 237 to 9,391 s each on 4 vCPUs (AMD EPYC, Intel Xeon).", "r²SCAN saddle search and single point, in our DFT code, 5 runs (155 atoms): 346 to 578 s each on 8 vCPUs (Intel Xeon).", "single points in HSE06, DD-PBE0, HISS, with the search for lower states, in our DFT code, 10 runs (155 atoms): 38 to 51 s each on one H100.", "HSE06 saddle search and single point, in our DFT code, 5 runs (155 atoms): 26 to 51 s each on one H100.", "r²SCAN relaxation and single point, in our DFT code, 5 runs (155 atoms): 297 to 798 s each on 8 vCPUs (Intel Xeon).", "HSE06 relaxation and single point, in our DFT code, 5 runs (155 atoms): 21 to 28 s each on one H100.", "the whole cell's rough r²SCAN force constants, by finite differences, in our DFT code, 7 runs (155 atoms): 154 to 197 s each on one H100."]}